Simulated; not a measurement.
{"formula": "LaY2Al3", "space_group": "P4/mmm", "property": "orbital make-up of the electronic states", "method": {"name": "r²SCAN, with Löwdin's projections of the states", "program": "our DFT code", "known_error": "In our tests on 61 crystals, our DFT code and VASP agreed within 0.05 eV on a centre and 1 point on a share nine times in ten, but another choice of orbitals often changes a share by 10 to 60% of itself, and typically moves a centre by 0.1 eV, or by 0.3 for an early metal's d and 0.7 for a metal's p."}, "notes": ["Our DFT code projects the states on free atoms' orbitals, made orthogonal by Löwdin's method, and our own script averages over energy, so counts and shares are approximate.", "A shell's centre is the mean energy of the middle 80% of its filled states, over all its element's atoms, and its marks are the means around their 10% and 90% points. Its count includes its share of the bonds, so a formally empty shell has one too.", "Energies are from the Fermi level, and states are counted down to −12 eV, or −17 for La 5d, Y 4d and Al 3p. A shell may have gaps between its marks, so its centre is a mean and needn't be a level. Weight in a distant band can pull a mark far out, and the centre too.", "Densities of states are of both spins, and are converged to about 5%, except beside narrow peaks and in dips. Those at the Fermi level are averaged over about 0.1 eV, so beside a steep edge they take in its tail.", "The rest of the states lies in shells that aren't named, such as most elements' outer s, or in no orbital, as between the atoms. Most metals' empty p shells aren't projected on, so their neighbours' counts and shares take in part of that weight.", "The d shells of La and Y are wide enough to take in part of the neighbours' states, so their weight in the filled states and at the Fermi level can be too high.", "The f shell of La is empty in the free atom, so its count is mixed in from other states, and its weight in the filled states and at the Fermi level depends much on the projection."], "structure": {"cell": {"a": 3.663, "c": 11.081}, "sites": [["La", "1a", 0, 0, 0], ["Y", "2g", 0, 0, 0.3406], ["Al", "1d", 0.5, 0.5, 0.5], ["Al", "2h", 0.5, 0.5, 0.1858]], "relaxed_in": "r²SCAN", "starting_structure": "a calculated one from the Alexandria database"}, "values": {"filled_shells": {"La 5d": {"electrons_per_atom": 2.3, "centre_eV": -1.95, "lower_mark_eV": -5.1, "upper_mark_eV": -0.4}, "La 4f": {"electrons_per_atom": 0.2, "centre_eV": -1.1, "lower_mark_eV": -3.1, "upper_mark_eV": -0.2}, "Y 4d": {"electrons_per_atom": 2.2, "centre_eV": -2.14, "lower_mark_eV": -5.1, "upper_mark_eV": -0.5}, "Al 3p": {"electrons_per_atom": 2.1, "centre_eV": -2.03, "lower_mark_eV": -4.7, "upper_mark_eV": -0.7}}, "states_at_the_fermi_level_per_eV_per_atom": 0.39, "mean_states_per_eV_per_atom_in_ranges_from_the_fermi_level": {"−1.5 to 0 eV": 0.61, "−0.3 to 0 eV": 0.34, "0 to 0.3 eV": 0.42, "0 to 1.5 eV": 0.99}, "shares_at_the_fermi_level_percent": {"Y 4d": 33, "Al 3p": 26, "La 5d": 19, "La 4f": 5, "the rest": 16}, "states_at_the_fermi_level_per_eV_per_atom_of_its_element": {"La 5d": 0.45, "La 4f": 0.12, "Y 4d": 0.38, "Al 3p": 0.21}}, "ground_state": {"method": "r²SCAN", "program": "our DFT code", "energy_above_hull_meV_per_atom": 53, "magnetic_order": "none"}, "notes_on_the_results": {"notes": ["Within 1.5 eV of the Fermi level the density of states, per eV and atom and averaged over about 0.1 eV, is highest (1.70) at +0.80 eV. Within 1.5 eV of the Fermi level it is lowest (0.33) at −0.15 eV."]}, "run_times": {"this_property": ["Our DFT code, r²SCAN single point with density of states (6 atoms, 400 k-points, 1,944-point k-mesh for the density of states): 27 s on 4 vCPUs (AMD EPYC)."]}}